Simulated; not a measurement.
{"formula": "MgAl2S4", "space_group": "R-3m", "property": "lattice thermal conductivity", "of": {"temperature_K": 600}, "method": {"name": "the phonons' Boltzmann equation with three-phonon, four-phonon and isotope scattering, and wave-like tunnelling between branches, on forces from r²SCAN+rVV10", "program": "The DFT code, phono3py 4.13 and FourPhonon 1.3, with our own scripts for the force constants", "known_error": "In our test of r²SCAN+rVV10 near 300 K on 14 crystals of layers or chains, and none of molecules, it was typically a factor of 1.4 from the measured value, and mostly too high."}, "notes": ["The crystal is taken as perfectly ordered, and any mixing of its elements on one kind of site, as in a solid solution, would usually lower the conductivity, and greatly if their masses differ widely.", "The conductivity is a mean over directions, for the perfect lattice as it is at 0 K, whether or not that survives to this temperature.", "The force constants were fitted to the forces in 114 randomly displaced supercells, with Born charges found by perturbation theory with r²SCAN.", "Across weak bonds the value is the least sure: in three layered crystals, other random supercells moved it by 11 to 24%, and the ratio of the best direction to the worst by up to 37%.", "The strongest bonds set the cubic forces' share, which says little of a loosely held atom.", "The carriers' medians are weighted by the heat that each mode carries, and that of the free path needn't be the product of the other two. These medians follow whichever modes still carry the heat, so more scattering can raise them.", "The carriers' speed along a direction is only its part that way, and the figures that name no direction are of the mean.", "Branches are counted from the lowest at each wavevector.", "The phonons' mesh has 1,521 wavevectors, and a listed mode's share of the heat is that of all its equivalent wavevectors together. The modes nearest Γ also stand for the longer waves that the mesh misses, so their shares, and those of the lowest frequencies, depend on the mesh.", "Tunnelling between branches is in the conductivity, and is left out of the shares of the heat and of the medians.", "The grains' walls are taken to scatter every phonon. The values by axis within one grain have the bulk crystal's tunnelling.", "An element's sites are numbered in the order in which the structure lists them.", "Wavevectors q are in the reciprocal axes of the conventional cell.", "The remaining notes are on the crystal's structure and ground state.", "The gap in r²SCAN+rVV10 is typically 20 to 30% too narrow, by our tests."], "structure": {"cell": {"a": 3.685, "c": 36.643}, "sites": [["Mg", "3a", 0, 0, 0], ["Al", "6c", 0, 0, 0.2369], ["S", "6c", 0, 0, 0.1224], ["S", "6c", 0, 0, 0.2957]], "relaxed_in": "r²SCAN+rVV10", "starting_structure": "a calculated one from the Materials Project"}, "values": {"conductivity_W_per_m_K": 8.1, "conductivity_by_axis_W_per_m_K": {"a": 11, "b": 11, "c": 2.0}, "isotopically_pure_conductivity_W_per_m_K": 8.1, "conductivity_in_100_nm_grains_W_per_m_K": 5.9, "conductivity_by_axis_within_one_100_nm_grain_W_per_m_K": {"a": 8.4, "b": 8.4, "c": 0.86}, "frequency_below_which_heat_is_carried_in_100_nm_grains_cm-1": {"50%": 110, "90%": 190}, "percent_of_heat_by_the_lowest_three_branches_in_100_nm_grains": 48, "lattice_thermal_diffusivity_mm2_per_s": 4.2, "isochoric_heat_capacity_MJ_per_m3_K": 1.93, "heat_carriers": {"median_free_path_nm": 25, "median_speed_km_per_s": 3.2, "median_lifetime_ps": 6.0, "percent_of_heat_capacity_that_carries_half_the_heat": 2.8}, "heat_carriers_along_the_best_direction": {"median_speed_km_per_s": 2.8, "median_lifetime_ps": 5.7, "percent_of_heat_capacity_that_carries_half_the_heat": 2.0}, "heat_carriers_along_the_worst_direction": {"median_speed_km_per_s": 2.3, "median_lifetime_ps": 120, "percent_of_heat_capacity_that_carries_half_the_heat": 0.03}, "frequency_below_which_heat_is_carried_cm-1": {"50%": 90, "90%": 175}, "percent_of_heat_by_frequency_cm-1": {"0 to 25": 7, "25 to 50": 12, "50 to 75": 19, "75 to 100": 17, "100 to 125": 15, "125 to 150": 12, "150 to 175": 7, "175 to 200": 4, "200 to 225": 2, "over 225": 4}, "percent_of_heat_by_branch": {"1": 17, "2": 20, "3": 20, "4": 10, "5": 9, "6": 9, "7 to 21": 15}, "modes_that_carry_the_most_heat": [{"branch": 3, "at": "q = (1/13, 0, 0)", "equivalent_wavevectors": 6, "frequency_cm-1": 56, "speed_km_per_s": 6.5, "lifetime_ps": 18, "percent_of_heat": 2.4}, {"branch": 3, "at": "q = (0, 0, 1/3)", "equivalent_wavevectors": 2, "frequency_cm-1": 14, "speed_km_per_s": 4.4, "lifetime_ps": 370, "percent_of_heat": 2.2}, {"branch": 3, "at": "q = (1/13, 0, 1/3)", "equivalent_wavevectors": 6, "frequency_cm-1": 56, "speed_km_per_s": 6.4, "lifetime_ps": 16, "percent_of_heat": 1.9}, {"branch": 3, "at": "q = (0, 1/13, 1/3)", "equivalent_wavevectors": 6, "frequency_cm-1": 57, "speed_km_per_s": 6.3, "lifetime_ps": 16, "percent_of_heat": 1.8}, {"branch": 2, "at": "q = (1/13, 0, 0)", "equivalent_wavevectors": 6, "frequency_cm-1": 31, "speed_km_per_s": 3.7, "lifetime_ps": 39, "percent_of_heat": 1.7}, {"branch": 2, "at": "q = (1/13, 0, 1/3)", "equivalent_wavevectors": 6, "frequency_cm-1": 33, "speed_km_per_s": 3.6, "lifetime_ps": 37, "percent_of_heat": 1.4}, {"branch": 1, "at": "q = (1/13, 0, 0)", "equivalent_wavevectors": 6, "frequency_cm-1": 21, "speed_km_per_s": 3.2, "lifetime_ps": 38, "percent_of_heat": 1.4}, {"branch": 2, "at": "q = (0, 1/13, 1/3)", "equivalent_wavevectors": 6, "frequency_cm-1": 31, "speed_km_per_s": 3.6, "lifetime_ps": 36, "percent_of_heat": 1.3}], "heat_capacity_weighted_anharmonic_linewidth_percent_of_frequency": 2.4, "cubic_forces_at_classical_thermal_displacements_percent_of_harmonic": 24, "four_phonon_percent_of_heat_carrying_phonons_scattering": 12, "tunnelling_percent_of_conductivity": 3}, "ground_state": {"method": "r²SCAN+rVV10", "program": "dft", "energy_above_hull_meV_per_atom": 38, "magnetic_order": "none"}, "notes_on_the_results": {"notes": ["The conductivity would be 16% higher without four-phonon scattering, and 7% lower in the relaxation-time approximation.", "Our own correction for the longest sound waves, which phono3py's mesh samples poorly, gives 5% of the conductivity.", "Tunnelling isn't calculated again for the mean values without four-phonon scattering, with one isotope of each element and in grains, but is held at 0.21 W/(m K).", "By the fitted force constants, the lowest optical mode at Γ is 59 cm⁻¹, moving the atoms mostly perpendicular to c, with 54% of its kinetic energy on S (53% on S1) and 46% on Al; and the lowest mode of the waves that double the cell, at q = (0, 0, 3/2), is 23 cm⁻¹, moving the atoms mostly perpendicular to c, with 63% of its kinetic energy on S (37% on S2 and 26% on S1), 23% on Al and 14% on Mg. Under 40 cm⁻¹ the fit can be off by tens of cm⁻¹, and can hide a weak instability.", "A separate calculation of its harmonic spectrum, by frozen waves, found no imaginary mode at its own wavevectors.", "The remaining notes are on the crystal's structure and ground state.", "The crystal lies 38 meV per atom above another structure of this formula, a measured one (COD 1536643) in space group Pnma."]}, "run_times": {"this_property": ["Drawing of randomly displaced supercells: 2 s on 4 vCPUs (AMD EPYC).", "r²SCAN+rVV10 single point, 92 runs: from 7 s (35 atoms, 24 k-points) to 16 s (35 atoms, 12 k-points) on 16 vCPUs, summing to 14 min.", "r²SCAN+rVV10 single point, 26 runs (21 atoms): from 11 s (18 k-points) to 15 s (20 k-points) on 4 vCPUs (AMD EPYC), summing to 5.8 min.", "r²SCAN DFPT permittivity and Born charges with their ground state (7 atoms, 121 k-points, further k-points of its own for the field's response): 24 s on 4 vCPUs (AMD EPYC).", "phono3py and FourPhonon, phonon Boltzmann transport with three-phonon scattering and randomly sampled four-phonon processes, after a fit of force constants to given forces (7 atoms, 1,521 three-phonon q-points): 3.3 min on 16 vCPUs (Intel Xeon).", "Together these used 5.0 vCPU-hours."]}}